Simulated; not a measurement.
{"formula": "BaGaAlO4", "space_group": "C2", "property": "Seebeck coefficient against doping and temperature", "of": {"carriers": "electrons"}, "method": {"name": "Boltzmann equation at a constant relaxation time, on r²SCAN's bands with spin–orbit coupling", "program": "The DFT code and BoltzTraP2 26.3.1", "known_error": "In our only tests with gaps over 1 eV in r²SCAN, on three oxides and TiCoSb, whose gaps reach 2.2 eV, it fell short of all 14 measured coefficients, typically by a third. Our checks add no k-points between the lines that a note describes, so a value can occasionally be off by several times what they show, above all where many bands cross near an edge, as in a supercell."}, "notes": ["Each mass is that of one parabolic band with as many electrons and the same conductivity or Seebeck coefficient.", "The values without an axis are for grains of all orientations side by side. In so low a symmetry the axes are the conductivity's principal ones, which are found anew at each doping and temperature.", "While one sign of carrier conducts, the coefficient depends on how the relaxation time changes with energy, and not on its length. The second set of values has scattering in proportion to the density of states, which in doped crystals missed measurements by more, nearly always falling short, and sometimes had the wrong sign.", "The highest power factor is sought among the dopings of 10¹⁷ to 10²¹ per cm³ that give the coefficient the carriers' own sign, and leave the Fermi level within 0.5 eV of the gap.", "Doping only moves the Fermi level in the static crystal's bands, which is crude at 10²¹ per cm³. Phonon drag and polarons are left out, and whether the crystal can be so doped or so heated isn't calculated.", "The remaining notes are on the crystal's structure and ground state.", "The gap in r²SCAN is typically 20 to 30% too narrow, by our tests."], "caution": "Some of these results are doubtful; see the notes after them.", "values": {"net_doping_per_cm3": [1e+18, 1e+19, 1e+20, 1e+21], "seebeck_coefficient_microvolt_per_K": {"300 K": [-385, -196, -60, null], "600 K": [-475, -280, -111, null], "900 K": [-528, -332, -151, null]}, "seebeck_coefficient_with_scattering_by_density_of_states_microvolt_per_K": {"300 K": [-339, -155, -36, null], "600 K": [-426, -233, -74, null], "900 K": [-477, -281, -106, null]}, "seebeck_coefficient_by_axis_microvolt_per_K": {"best conducting": {"300 K": [-385, -196, -60, null], "600 K": [-476, -281, -113, null], "900 K": [-531, -334, -154, null]}, "second": {"300 K": [-385, -196, -61, null], "600 K": [-476, -281, -113, null], "900 K": [-531, -334, -154, null]}, "third": {"300 K": [-384, -195, -59, null], "600 K": [-473, -278, -108, null], "900 K": [-523, -327, -144, null]}}, "conductivity_over_relaxation_time_1e18_per_ohm_m_s": {"300 K": [0.064, 0.64, 6.0, null], "600 K": [0.062, 0.62, 5.9, null], "900 K": [0.06, 0.6, 5.7, null]}, "conductivity_over_relaxation_time_by_axis_1e18_per_ohm_m_s": {"best conducting": {"300 K": [0.069, 0.69, 6.5, null], "600 K": [0.067, 0.67, 6.4, null], "900 K": [0.065, 0.65, 6.2, null]}, "second": {"300 K": [0.066, 0.65, 6.2, null], "600 K": [0.064, 0.63, 6.1, null], "900 K": [0.061, 0.61, 5.9, null]}, "third": {"300 K": [0.059, 0.58, 5.4, null], "600 K": [0.056, 0.55, 5.2, null], "900 K": [0.053, 0.53, 4.9, null]}}, "fermi_level_above_the_conduction_band_bottom_eV": {"300 K": [-0.05, 0.02, 0.17, null], "600 K": [-0.16, -0.03, 0.16, null], "900 K": [-0.28, -0.1, 0.14, null]}, "conductivity_mass_in_electron_masses": {"300 K": [0.44, 0.44, 0.47, null], "600 K": [0.45, 0.46, 0.48, null], "900 K": [0.47, 0.47, 0.49, null]}, "seebeck_mass_in_electron_masses": {"300 K": [0.43, 0.43, 0.44, null], "600 K": [0.43, 0.43, 0.44, null], "900 K": [0.44, 0.44, 0.44, null]}, "highest_power_factor_over_relaxation_time_1e10_W_per_m_K2_s": {"300 K": 2.7, "600 K": 7.4, "900 K": 13}, "doping_at_that_power_factor_per_cm3": {"300 K": 2e+19, "600 K": 7e+19, "900 K": 1e+20}, "seebeck_coefficient_at_that_power_factor_microvolt_per_K": {"300 K": -133, "600 K": -135, "900 K": -141}, "gap_of_these_bands_eV": 4.3}, "structure": {"cell": {"a": 9.173, "b": 5.259, "c": 8.917, "beta": 91.87}, "sites": [["Ba", "4c", 0.008, 0, 0.24], ["Ga", "4c", 0.1656, 0.47, 0.5551], ["Al", "4c", 0.1669, 0.522, 0.9451], ["O", "2a", 0, 0.6476, 0], ["O", "2b", 0, 0.2884, 0.5], ["O", "4c", 0.1657, 0.5815, 0.7507], ["O", "4c", 0.1797, 0.7475, 0.435], ["O", "4c", 0.1829, 0.194, 0.9803]], "relaxed_in": "r²SCAN", "starting_structure": "a calculated one from the Alexandria database"}, "ground_state": {"method": "r²SCAN", "program": "dft", "energy_above_hull_meV_per_atom": 14, "magnetic_order": "none"}, "notes_on_the_results": {"notes": ["The bands have a gap of 4.30 eV, against a gap of 4.30 eV without spin–orbit coupling.", "Within 0.3 eV of their bottom, the conduction bands have minima at Γ (one valley).", "The sums count the calculated bands' states within 1.2 eV of the band edges, with BoltzTraP2's limit on the Fermi function's argument (fd._FD_XMAX) set to 60. For the second set, our script finds the mean squared velocity at each energy in bins of 0.005 meV, on up to eight randomly shifted k-meshes.", "BoltzTraP2 interpolated the bands from 533 k-points that symmetry leaves distinct, and misses further points near the edges by about 1 meV. The crystal's lattice planes lie up to 8.9 Å apart, so each k-point near a band edge was put on a line of 12 across the zone, at right angles to those planes. As a check, the sums were repeated with lines of half as many, and with a Fourier series that is smoother from one line to the next, each time with other random shifts. That changes the given tables of Seebeck coefficients and conductivities by 1% or less, with a coefficient's size taken as at least 86 μV/K and at most 500.", "A null Seebeck coefficient at one doping is where the Fermi level would lie over 0.5 eV beyond the gap, which wasn't calculated."]}, "run_times": {"this_property": ["r²SCAN+SOC single point with band energies, 3 runs (14 atoms, 50 k-points): from 11 s (bands at 46 k-points) to 42 s (bands at 90 k-points) on 16 vCPUs, summing to 87 s.", "r²SCAN+SOC single point with band energies, 2 runs (14 atoms, 50 k-points, bands at 191 k-points): 3.9 min each on 16 vCPUs (Intel Xeon).", "BoltzTraP2, band interpolation and Boltzmann transport, 3 runs (14 atoms, 24 bands): from 49 s (533 irreducible k-points) to 57 s (347 irreducible k-points) on 4 vCPUs (AMD EPYC), summing to 2.7 min.", "BoltzTraP2, band interpolation and search for valleys (14 atoms, 24 bands, 157 irreducible k-points): 3 s on 4 vCPUs (AMD EPYC).", "Together these used 2.6 vCPU-hours."]}}